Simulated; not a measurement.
{"formula": "KCd2Zn2P3", "space_group": "R-3m", "property": "band gap", "method": {"name": "HSE06, without phonons or spin–orbit coupling, but for the values that name the coupling", "program": "dft", "known_error": "In our tests on 150 semiconductors to which it gave 1 to 4 eV, HSE06 missed the measured gap by 0.3 eV on average, and was up to about 1 eV too narrow in ionic ones."}, "values": {"band_gap_eV": 1.06, "gap_type": "direct", "valence_top_at": "Γ", "conduction_bottom_at": "Γ", "least_direct_gap_eV": 1.06, "band_gap_with_spin_orbit_eV": 1.05}, "structure": {"cell": {"a": 4.088, "c": 37.237}, "sites": [["K", "3a", 0, 0, 0], ["Cd", "6c", 0, 0, 0.1999], ["Zn", "6c", 0, 0, 0.4037], ["P", "3b", 0, 0, 0.5], ["P", "6c", 0, 0, 0.2695]], "relaxed_in": "r²SCAN", "starting_structure": "a calculated one, made by putting other elements into a structure from the Materials Project or the Crystallography Open Database and relaxing it with the learned potential PET-OMat"}, "ground_state": {"method": "r²SCAN", "program": "dft", "energy_above_hull_meV_per_atom": 0, "band_gap_eV": 0.79, "magnetic_order": "none"}, "notes_on_the_results": {"notes": ["The gap with spin–orbit coupling is HSE06's, less the 0.01 eV that the coupling takes from the gap in r²SCAN on this structure."]}, "run_times": {"this_property": ["HSE06 single point with band energies (8 atoms, 100 k-points, bands at 3 k-points): 28 s on 16 vCPUs (Intel Xeon).", "r²SCAN+SOC single point with band energies (8 atoms, 100 k-points, with a search for the band edges over many further k-points): 11 s on 16 vCPUs (Intel Xeon).", "Together these used 10 vCPU-minutes.", "Of these, the runs added for a study of the band edges with spin–orbit coupling (methods run: r²SCAN+SOC) used 2.9 vCPU-minutes.", "A calculation may also rest on runs that weren't added for it."]}}